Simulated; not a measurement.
{"series": "Ag between the atoms in different crystals", "what_changes": "the host, in order of its band gap", "about": "These values are gathered from the members' own records, and the series may have further members that aren't given here. A pair of members is compared in the methods that have both. The methods disagree on it if two put it in opposite orders, each by more than any stated margin, and it's otherwise too close to tell if one is within that margin. Signs are counted likewise. A percentage is null where the mean size is within the margin. Agreement between methods doesn't show that they're right.", "quantities": [{"quantity": "the donor level, at which it stops being positive, in eV below the conduction-band bottom", "methods_and_checks": ["Each member is one guest atom in a supercell at one k-point, corrected for the cell's size, and usually by a larger cell in r²SCAN, which in narrow gaps has four. With VASP its structures were searched for in PBEsol and relaxed in r²SCAN, with rVV10 where that is named. The hybrids HSE06 and DD-RSH-CAM, in our DFT code, start mainly from those and from each other's, and r²SCAN's levels are set against HSE06's band edges, so the three aren't independent. Spin–orbit coupling is left out. Where an element has several sites, members may be on different ones. A value that isn't settled is left out, and the members' own records have further doubts. On 104 measured levels r²SCAN was 14% of the gap off on average, which passed our mark. It missed on 3d metals on a site and in Ge. On 105 measured levels HSE06 was 13% of the gap off on average, which passed our mark. It missed on 3d metals on a site, on interstitials and in Ge. On 98 measured levels DD-RSH-CAM was 16% of the gap off on average, which passed our mark. It missed on 3d metals on a site, on interstitials, in Ge, on single acceptors, on interstitial hydrogen and on 3d metals. The tests of the method as it's run here weren't blind: the calculation, and our rules for which values count, were refined after results on those cases had been seen, though nothing was fitted to them. In earlier blind tests against measurement, all three passed our mark on hydrogen and missed it on single donors, and r²SCAN passed it on 3d metals and missed it on single acceptors. A level in the gap is never negative, so the tally of signs says nothing here."], "members": [{"member": "SnO (P4/nmm)", "note": "A hydrogen-like model gives it in each method.", "r²SCAN+rVV10": 0.01, "HSE06": 0.01, "DD-RSH-CAM": 0.01}, {"member": "InN (P6_3mc)", "note": "A hydrogen-like model gives it in each method.", "r²SCAN": 0.01, "HSE06": 0.0, "DD-RSH-CAM": 0.0}, {"member": "InSb (F-43m)", "note": "A hydrogen-like model gives it in each method.", "r²SCAN+rVV10": 0.0, "HSE06": 0.0, "DD-RSH-CAM": 0.0}, {"member": "InAs (F-43m)", "note": "A hydrogen-like model gives it in each method.", "r²SCAN+rVV10": 0.0, "HSE06": 0.0, "DD-RSH-CAM": 0.0}, {"member": "MoSi2 (P6_222)", "note": "It is (+1/−1) in each method. At a charge of −1 it has taken one Si's site in r²SCAN, so the atom without a site is the host's.", "r²SCAN": 0.09, "HSE06": 0.07, "DD-RSH-CAM": 0.06}, {"member": "Sb2Te3 (R-3m)", "note": "A hydrogen-like model gives it in each method.", "r²SCAN+rVV10": 0.0, "HSE06": 0.0, "DD-RSH-CAM": 0.0}, {"member": "Te (P3_121)", "note": "A hydrogen-like model gives it in each method.", "r²SCAN+rVV10": 0.0, "HSE06": 0.0, "DD-RSH-CAM": 0.0}, {"member": "Ge (Fd-3m)", "note": "A hydrogen-like model gives it in each method.", "r²SCAN": 0.0, "HSE06": 0.0, "DD-RSH-CAM": 0.0}, {"member": "BiSbTe3 (P2/m)", "note": "A hydrogen-like model gives it in each method.", "r²SCAN+rVV10": 0.0, "HSE06": 0.0, "DD-RSH-CAM": 0.0}, {"member": "GeTe (R3m)", "note": "It is (+1/−1) in each method.", "r²SCAN+rVV10": 0.17, "HSE06": 0.2, "DD-RSH-CAM": 0.1}, {"member": "GaSb (F-43m)", "note": "It is (+1/−1) in each method. It was also given starting structures that our other runs suggested, which other members may have lacked. At a charge of −1 it has taken one Ga's site in r²SCAN+rVV10, so the atom without a site is the host's.", "r²SCAN+rVV10": 0.06, "HSE06": 0.01, "DD-RSH-CAM": 0.09}, {"member": "As2Te3 (C2/m)", "note": "A hydrogen-like model gives it in each method.", "r²SCAN+rVV10": 0.0, "HSE06": 0.0, "DD-RSH-CAM": 0.0}, {"member": "Bi3SbTe6 (R-3m)", "note": "A hydrogen-like model gives it in each method.", "r²SCAN+rVV10": 0.0, "HSE06": 0.0, "DD-RSH-CAM": 0.0}, {"member": "GeSi3 (P-4m2)", "note": "A hydrogen-like model gives it in r²SCAN. A spread carrier makes it less sure in HSE06 and DD-RSH-CAM.", "r²SCAN": 0.03, "HSE06": 0.03, "DD-RSH-CAM": 0.03}, {"member": "PbSe (Fm-3m)", "note": "A hydrogen-like model gives it in each method.", "r²SCAN+rVV10": 0.0, "HSE06": 0.0, "DD-RSH-CAM": 0.0}, {"member": "PbS (Fm-3m)", "note": "A hydrogen-like model gives it in each method.", "r²SCAN+rVV10": 0.0, "HSE06": 0.0, "DD-RSH-CAM": 0.0}, {"member": "Bi2Se3 (R-3m)", "note": "A hydrogen-like model gives it in each method.", "r²SCAN+rVV10": 0.0, "HSE06": 0.0, "DD-RSH-CAM": 0.0}, {"member": "Bi2Te3 (R-3m)", "note": "A hydrogen-like model gives it in each method.", "r²SCAN+rVV10": 0.0, "HSE06": 0.0, "DD-RSH-CAM": 0.0}, {"member": "In3AlAs4 (P-43m)", "note": "A hydrogen-like model gives it in each method.", "r²SCAN+rVV10": 0.0, "HSE06": 0.0, "DD-RSH-CAM": 0.0}, {"member": "GaAlSb2 (P-4m2)", "note": "It is (+1/−1) in each method. At a charge of −1 it has taken one Ga's site in r²SCAN+rVV10, so the atom without a site is the host's.", "r²SCAN+rVV10": 0.17, "HSE06": 0.17, "DD-RSH-CAM": 0.17}, {"member": "As2Se3 (C2/m)", "note": "It is (+1/−3) in r²SCAN+rVV10. It isn't settled in HSE06 and DD-RSH-CAM. It was also given starting structures that our other runs suggested, which other members may have lacked. At a charge of −3 it has taken one As's site in r²SCAN+rVV10, so the atom without a site is the host's.", "r²SCAN+rVV10": 0.25}, {"member": "GeSi (F-43m)", "note": "A hydrogen-like model gives it in r²SCAN. A spread carrier makes it less sure in HSE06 and DD-RSH-CAM.", "r²SCAN": 0.02, "HSE06": 0.03, "DD-RSH-CAM": 0.04}, {"member": "Si (Fd-3m)", "note": "A hydrogen-like model gives it in each method.", "r²SCAN": 0.03, "HSE06": 0.03, "DD-RSH-CAM": 0.03}, {"member": "Cu2O (Pn-3m)", "note": "It isn't settled in DD-RSH-CAM. It was also given starting structures that our other runs suggested, which other members may have lacked.", "r²SCAN": 0.97, "HSE06": 0.82}, {"member": "In4AsP3 (P-43m)", "note": "A hydrogen-like model gives it in each method.", "r²SCAN+rVV10": 0.01, "HSE06": 0.0, "DD-RSH-CAM": 0.0}, {"member": "InSe (R3m)", "note": "A hydrogen-like model gives it in each method.", "r²SCAN+rVV10": 0.02, "HSE06": 0.02, "DD-RSH-CAM": 0.02}, {"member": "MoTe2 (P6_3/mmc)", "note": "It is probably shallower than is given in r²SCAN+rVV10. A spread carrier makes it less sure in HSE06 and DD-RSH-CAM.", "r²SCAN+rVV10": 0.07, "HSE06": 0.16, "DD-RSH-CAM": 0.16}, {"member": "GaAs (F-43m)", "note": "A hydrogen-like model gives it in each method.", "r²SCAN": 0.01, "HSE06": 0.0, "DD-RSH-CAM": 0.0}, {"member": "MoSe2 (P6_3/mmc)", "note": "It is probably shallower than is given in r²SCAN+rVV10. A spread carrier makes it less sure in HSE06 and DD-RSH-CAM.", "r²SCAN+rVV10": 0.09, "HSE06": 0.21, "DD-RSH-CAM": 0.22}, {"member": "MoS2 (P6_3/mmc)", "note": "A hydrogen-like model gives it in HSE06. It is probably shallower than is given in r²SCAN+rVV10. A spread carrier makes it less sure in DD-RSH-CAM.", "r²SCAN+rVV10": 0.1, "HSE06": 0.09, "DD-RSH-CAM": 0.14}, {"member": "MoS2 (R3m)", "note": "It is probably shallower than is given in r²SCAN+rVV10. A spread carrier makes it less sure in HSE06 and DD-RSH-CAM.", "r²SCAN+rVV10": 0.08, "HSE06": 0.13, "DD-RSH-CAM": 0.18}, {"member": "GeSe (Pnma)", "note": "It is (+1/−1) in each method. It was also given starting structures that our other runs suggested, which other members may have lacked. At a charge of −1 it has taken one Ge's site in r²SCAN+rVV10, so the atom without a site is the host's.", "r²SCAN+rVV10": 0.47, "HSE06": 0.42, "DD-RSH-CAM": 0.38}, {"member": "Al2SbAs (P-4m2)", "note": "A hydrogen-like model gives it in each method.", "r²SCAN+rVV10": 0.02, "HSE06": 0.02, "DD-RSH-CAM": 0.02}, {"member": "InP (F-43m)", "note": "A hydrogen-like model gives it in each method.", "r²SCAN+rVV10": 0.01, "HSE06": 0.0, "DD-RSH-CAM": 0.0}, {"member": "Ga7AlAs8 (F-43m)", "note": "A hydrogen-like model gives it in each method.", "r²SCAN": 0.01, "HSE06": 0.0, "DD-RSH-CAM": 0.0}, {"member": "CdSe (P6_3mc)", "note": "A hydrogen-like model gives it in each method.", "r²SCAN+rVV10": 0.02, "HSE06": 0.02, "DD-RSH-CAM": 0.02}, {"member": "Ge4Se3S (P-1)", "note": "It is (+1/−1) in each method.", "r²SCAN+rVV10": 0.5, "HSE06": 0.44, "DD-RSH-CAM": 0.4}, {"member": "Sb2Se3 (Pnma)", "note": "It is (+1/−1) in each method. It was also given starting structures that our other runs suggested, which other members may have lacked.", "r²SCAN+rVV10": 0.33, "HSE06": 0.24, "DD-RSH-CAM": 0.22}, {"member": "WSe2 (P6_3/mmc)", "note": "It is probably shallower than is given in r²SCAN+rVV10. A spread carrier makes it less sure in HSE06 and DD-RSH-CAM.", "r²SCAN+rVV10": 0.09, "HSE06": 0.19, "DD-RSH-CAM": 0.21}, {"member": "WS2 (P6_3/mmc)", "note": "It is probably shallower than is given in r²SCAN+rVV10. A spread carrier makes it less sure in HSE06 and DD-RSH-CAM.", "r²SCAN+rVV10": 0.12, "HSE06": 0.23, "DD-RSH-CAM": 0.26}, {"member": "Al4Sb3As (P-43m)", "note": "A hydrogen-like model gives it in r²SCAN+rVV10. A spread carrier makes it less sure in HSE06 and DD-RSH-CAM.", "r²SCAN+rVV10": 0.02, "HSE06": 0.03, "DD-RSH-CAM": 0.07}, {"member": "CdTe (F-43m)", "note": "A hydrogen-like model gives it in each method.", "r²SCAN+rVV10": 0.01, "HSE06": 0.01, "DD-RSH-CAM": 0.01}, {"member": "Ge4SeS3 (P-1)", "note": "It is (+1/−1) in each method. It was also given starting structures that our other runs suggested, which other members may have lacked. At a charge of −1 it has taken one Ge's site in r²SCAN+rVV10, so the atom without a site is the host's.", "r²SCAN+rVV10": 0.6, "HSE06": 0.59, "DD-RSH-CAM": 0.55}, {"member": "ZnO (P6_3mc)", "note": "A hydrogen-like model gives it in each method.", "r²SCAN": 0.03, "HSE06": 0.03, "DD-RSH-CAM": 0.03}, {"member": "Ga3AlAs4 (P-43m)", "note": "It is (+1/−1) in each method. At a charge of −1 it has taken one Ga's site in r²SCAN, so the atom without a site is the host's.", "r²SCAN": 0.22, "HSE06": 0.16, "DD-RSH-CAM": 0.27}, {"member": "HfS2 (P-3m1)", "note": "A hydrogen-like model gives it in each method.", "r²SCAN+rVV10": 0.02, "HSE06": 0.02, "DD-RSH-CAM": 0.02}, {"member": "BAs (F-43m)", "note": "A hydrogen-like model gives it in each method.", "r²SCAN": 0.05, "HSE06": 0.05, "DD-RSH-CAM": 0.05}, {"member": "Al8SbAs7 (F-43m)", "note": "A hydrogen-like model gives it in r²SCAN and HSE06. A spread carrier makes it less sure in DD-RSH-CAM.", "r²SCAN": 0.03, "HSE06": 0.03, "DD-RSH-CAM": 0.05}, {"member": "BP (F-43m)", "note": "A hydrogen-like model gives it in each method.", "r²SCAN": 0.06, "HSE06": 0.06, "DD-RSH-CAM": 0.06}, {"member": "AlSb (F-43m)", "note": "It isn't settled in r²SCAN+rVV10. At a charge of −1 it has taken one Al's site in r²SCAN+rVV10, so the atom without a site is the host's.", "HSE06": 0.39, "DD-RSH-CAM": 0.39}, {"member": "GaAlAs2 (P-4m2)", "note": "It is (+1/−1) in each method. At a charge of −1 it has taken one Ga's site in r²SCAN, so the atom without a site is the host's.", "r²SCAN": 0.34, "HSE06": 0.29, "DD-RSH-CAM": 0.34}, {"member": "Sb2S3 (Pnma)", "note": "It is (+1/−1) in each method. It was also given starting structures that our other runs suggested, which other members may have lacked. At a charge of −3 it has taken one Sb's site in r²SCAN+rVV10, so the atom without a site is the host's.", "r²SCAN+rVV10": 0.5, "HSE06": 0.44, "DD-RSH-CAM": 0.42}, {"member": "As2Se3 (P2_1/c)", "note": "It is (+1/−1) in each method. It was also given starting structures that our other runs suggested, which other members may have lacked. At a charge of −3 it has taken one As's site in r²SCAN+rVV10, so the atom without a site is the host's.", "r²SCAN+rVV10": 0.35, "HSE06": 0.28, "DD-RSH-CAM": 0.31}, {"member": "CdS (F-43m)", "note": "A hydrogen-like model gives it in each method.", "r²SCAN": 0.03, "HSE06": 0.03, "DD-RSH-CAM": 0.03}, {"member": "CdS (P6_3mc)", "note": "A hydrogen-like model gives it in each method.", "r²SCAN+rVV10": 0.03, "HSE06": 0.03, "DD-RSH-CAM": 0.03}, {"member": "In2O3 (Ia-3)", "note": "A hydrogen-like model gives it in each method.", "r²SCAN": 0.03, "HSE06": 0.03, "DD-RSH-CAM": 0.03}, {"member": "SiC (F-43m)", "note": "A hydrogen-like model gives it in each method.", "r²SCAN": 0.04, "HSE06": 0.04, "DD-RSH-CAM": 0.04}, {"member": "SnO2 (P4_2/mnm)", "note": "A hydrogen-like model gives it in each method.", "r²SCAN": 0.02, "HSE06": 0.03, "DD-RSH-CAM": 0.03}, {"member": "ZnInGaO4 (R3m)", "note": "A hydrogen-like model gives it in each method.", "r²SCAN": 0.03, "HSE06": 0.03, "DD-RSH-CAM": 0.03}, {"member": "GeSe2 (I-42d)", "note": "It is (+1/−1) in each method.", "r²SCAN+rVV10": 0.58, "HSE06": 0.47, "DD-RSH-CAM": 0.6}, {"member": "AlAs (F-43m)", "note": "A spread carrier makes it less sure in HSE06. It isn't settled in DD-RSH-CAM.", "r²SCAN": 0.18, "HSE06": 0.12}, {"member": "GaP (F-43m)", "note": "It is (+1/−1) in r²SCAN. It isn't settled in HSE06 and DD-RSH-CAM.", "r²SCAN": 0.44}, {"member": "ZnTe (F-43m)", "note": "It is (+1/−1) in each method. At a charge of −1 it has taken one Zn's site in r²SCAN+rVV10, so the atom without a site is the host's.", "r²SCAN+rVV10": 0.41, "HSE06": 0.31, "DD-RSH-CAM": 0.49}, {"member": "ZnSe (F-43m)", "note": "A hydrogen-like model gives it in each method.", "r²SCAN": 0.02, "HSE06": 0.02, "DD-RSH-CAM": 0.02}, {"member": "Ga3AlP4 (P-43m)", "note": "It is (+1/−1) in each method. At a charge of −1 it has taken one Ga's site in r²SCAN, so the atom without a site is the host's.", "r²SCAN": 0.41, "HSE06": 0.35, "DD-RSH-CAM": 0.33}, {"member": "InAlP2 (P-4m2)", "note": "It is (+1/−1) in each method.", "r²SCAN": 0.12, "HSE06": 0.1, "DD-RSH-CAM": 0.1}, {"member": "AlP (F-43m)", "note": "A hydrogen-like model gives it in each method.", "r²SCAN": 0.05, "HSE06": 0.05, "DD-RSH-CAM": 0.05}, {"member": "GaAl3P4 (P-43m)", "note": "It is (+1/−1) in each method.", "r²SCAN": 0.31, "HSE06": 0.29, "DD-RSH-CAM": 0.32}, {"member": "MgZn7Se8 (F-43m)", "note": "A hydrogen-like model gives it in each method.", "r²SCAN": 0.02, "HSE06": 0.02, "DD-RSH-CAM": 0.02}, {"member": "Zn2SnO4 (P4_122)", "note": "A hydrogen-like model gives it in each method. At a charge of +4 and +3 it has taken one Zn's site in r²SCAN, so the atom without a site is the host's.", "r²SCAN": 0.03, "HSE06": 0.03, "DD-RSH-CAM": 0.03}, {"member": "InAl3P4 (P-43m)", "note": "It is (+1/−1) in DD-RSH-CAM. A hydrogen-like model gives it in r²SCAN and HSE06.", "r²SCAN": 0.08, "HSE06": 0.08, "DD-RSH-CAM": 0.1}, {"member": "MgZn3Se4 (P-43m)", "note": "A hydrogen-like model gives it in each method.", "r²SCAN": 0.03, "HSE06": 0.03, "DD-RSH-CAM": 0.03}, {"member": "CeO2 (Fm-3m)", "note": "None is counted, though there may be one, in r²SCAN. It isn't settled in HSE06 and DD-RSH-CAM."}, {"member": "GaN (P6_3mc)", "note": "A hydrogen-like model gives it in each method.", "r²SCAN": 0.03, "HSE06": 0.03, "DD-RSH-CAM": 0.03}, {"member": "Zn4SeS3 (P-43m)", "note": "It is (+1/−1) in each method.", "r²SCAN": 0.17, "HSE06": 0.04, "DD-RSH-CAM": 0.19}, {"member": "Mg3CdTe4 (P-43m)", "note": "It is (+1/−1) in each method.", "r²SCAN+rVV10": 0.3, "HSE06": 0.26, "DD-RSH-CAM": 0.47}, {"member": "MgZnSe2 (P-4m2)", "note": "It is (+1/−1) in r²SCAN+rVV10 and DD-RSH-CAM. A hydrogen-like model gives it in HSE06.", "r²SCAN+rVV10": 0.12, "HSE06": 0.04, "DD-RSH-CAM": 0.23}, {"member": "GeO2 (P4_2/mnm)", "note": "A hydrogen-like model gives it in each method.", "r²SCAN": 0.02, "HSE06": 0.02, "DD-RSH-CAM": 0.02}, {"member": "SiC (P6_3mc)", "note": "It is (+1/−1) in HSE06 and DD-RSH-CAM. It was also given starting structures that our other runs suggested, which other members may have lacked. At a charge of +3, +2 and −1 it has taken one Si's site in r²SCAN, so the atom without a site is the host's.", "r²SCAN": 0.81, "HSE06": 0.76, "DD-RSH-CAM": 0.81}, {"member": "MgZnO2 (Pmc2_1)", "note": "A hydrogen-like model gives it in r²SCAN and HSE06. It isn't settled in DD-RSH-CAM.", "r²SCAN": 0.08, "HSE06": 0.08}, {"member": "ZnS (F-43m)", "note": "It is (+1/−1) in each method.", "r²SCAN": 0.26, "HSE06": 0.11, "DD-RSH-CAM": 0.24}, {"member": "Pb2ZrTiO6 (R3m)", "note": "It is (+1/−1) in each method.", "r²SCAN": 0.52, "HSE06": 0.69, "DD-RSH-CAM": 1.17}, {"member": "Ga2O3 (C2/m)", "note": "A hydrogen-like model gives it in each method.", "r²SCAN": 0.03, "HSE06": 0.03, "DD-RSH-CAM": 0.03}, {"member": "B4C (Cm)", "note": "It is (+1/−1) in each method. At a charge of −2 and −3 it has taken one B's site in r²SCAN, so the atom without a site is the host's.", "r²SCAN": 1.07, "HSE06": 1.14, "DD-RSH-CAM": 1.26}, {"member": "PbZrO3 (Pbam)", "note": "It is (+1/−1) in r²SCAN and HSE06. It isn't settled in DD-RSH-CAM. The host is probably unstable at 0 K.", "r²SCAN": 0.55, "HSE06": 0.53}, {"member": "TeO2 (P4_12_12)", "note": "It is (+1/−1) in each method.", "r²SCAN": 1.46, "HSE06": 1.57, "DD-RSH-CAM": 1.83}, {"member": "Ga2O3 (R-3c)", "note": "A hydrogen-like model gives it in each method. It was also given starting structures that our other runs suggested, which other members may have lacked. At a charge of +5, +4 and +3 it has taken one Ga's site in r²SCAN, so the atom without a site is the host's.", "r²SCAN": 0.02, "HSE06": 0.02, "DD-RSH-CAM": 0.02}, {"member": "Ta2O5 (C2/c)", "note": "A hydrogen-like model gives it in r²SCAN and HSE06. It isn't settled in DD-RSH-CAM.", "r²SCAN": 0.03, "HSE06": 0.03}, {"member": "InAl7N8 (Cm)", "note": "It is (+1/−1) in HSE06 and DD-RSH-CAM. It isn't settled in r²SCAN.", "HSE06": 0.07, "DD-RSH-CAM": 0.17}, {"member": "La2O3 (Ia-3)", "note": "It is (+1/−1) in each method. At a charge of −3 the larger supercell gave no usable energy for its lowest state.", "r²SCAN": 1.0, "HSE06": 0.9, "DD-RSH-CAM": 1.16}, {"member": "LiNbO3 (R3c)", "note": "It isn't settled in r²SCAN. At a charge of +5, +4, +3, +2, +1 and 0 it has taken one Li's site in r²SCAN, so the atom without a site is the host's.", "HSE06": 0.65, "DD-RSH-CAM": 0.96}, {"member": "ZrO2 (P2_1/c)", "note": "It is (+1/−1) in each method.", "r²SCAN": 0.73, "HSE06": 0.65, "DD-RSH-CAM": 0.95}, {"member": "HfZrO4 (Cmmm)", "note": "It is (+1/−1) in each method.", "r²SCAN": 0.84, "HSE06": 0.69, "DD-RSH-CAM": 1.0}, {"member": "GeO2 (P3_121)", "note": "It isn't settled in r²SCAN and HSE06. It was also given starting structures that our other runs suggested, which other members may have lacked.", "DD-RSH-CAM": 0.41}, {"member": "La2O3 (P-3m1)", "note": "It is (+1/−1) in each method.", "r²SCAN": 1.28, "HSE06": 1.26, "DD-RSH-CAM": 1.57}, {"member": "HfZrO4 (P-1)", "note": "It is (+1/−1) in each method.", "r²SCAN": 0.81, "HSE06": 0.74, "DD-RSH-CAM": 1.04}, {"member": "Al7BN8 (Cm)", "note": "It is (+1/−1) in each method. It was also given starting structures that our other runs suggested, which other members may have lacked. At a charge of +3, +2, +1, −1, −2 and −3 it has taken one B's site in r²SCAN, so the atom without a site is the host's.", "r²SCAN": 1.16, "HSE06": 1.15, "DD-RSH-CAM": 1.23}, {"member": "C (Fd-3m)", "note": "It was also given starting structures that our other runs suggested, which other members may have lacked. At a charge of +2, +1, 0, −1 and −2 it has taken one C's site in r²SCAN, so the atom without a site is the host's.", "r²SCAN": 4.27, "HSE06": 4.39, "DD-RSH-CAM": 4.44}, {"member": "LiTaO3 (R3c)", "note": "It rests on a trapped carrier's orbital in r²SCAN. A spread carrier makes it less sure in HSE06. It isn't settled in DD-RSH-CAM. At a charge of +5, +4, +3, +2, +1 and 0 it has taken one Li's site in r²SCAN, so the atom without a site is the host's.", "r²SCAN": 0.37, "HSE06": 0.33}, {"member": "LaAlO3 (R-3c)", "note": "It is (+1/−1) in each method. At a charge of −1 it has taken one O's site in r²SCAN, so the atom without a site is the host's.", "r²SCAN": 0.41, "HSE06": 0.52, "DD-RSH-CAM": 0.68}, {"member": "ZrO2 (Pca2_1)", "note": "It is (+1/−1) in each method.", "r²SCAN": 1.29, "HSE06": 1.17, "DD-RSH-CAM": 1.4}, {"member": "Sc2O3 (Ia-3)", "note": "It is (+1/−1) in each method.", "r²SCAN": 1.14, "HSE06": 1.04, "DD-RSH-CAM": 1.66}, {"member": "Dy2O3 (Ia-3)", "note": "It is (+1/−1) in each method.", "r²SCAN": 1.17, "HSE06": 1.08, "DD-RSH-CAM": 1.32}, {"member": "GaAl7N8 (Cm)", "note": "It is (+1/−1) in each method.", "r²SCAN": 0.82, "HSE06": 0.79, "DD-RSH-CAM": 0.79}, {"member": "HfZrO4 (P2_1)", "note": "It is (+1/−1) in each method. At a charge of −3 it has taken one O's site in r²SCAN, so the atom without a site is the host's.", "r²SCAN": 1.49, "HSE06": 1.39, "DD-RSH-CAM": 1.64}, {"member": "HfO2 (P2_1/c)", "note": "It is (+1/−1) in each method.", "r²SCAN": 1.04, "HSE06": 0.91, "DD-RSH-CAM": 1.22}, {"member": "ZrO2 (P4_2/nmc)", "note": "It is (+1/−1) in each method.", "r²SCAN": 0.66, "HSE06": 0.64, "DD-RSH-CAM": 0.92}, {"member": "ScAl7N8 (Cm)", "note": "It is (+1/−1) in each method.", "r²SCAN": 0.77, "HSE06": 0.8, "DD-RSH-CAM": 0.87}, {"member": "Y2O3 (Ia-3)", "note": "It is (+1/−1) in each method.", "r²SCAN": 1.33, "HSE06": 1.3, "DD-RSH-CAM": 1.65}, {"member": "BN (P6_3/mmc)", "r²SCAN+rVV10": 1.5, "HSE06": 1.27, "DD-RSH-CAM": 1.58}, {"member": "AlN (P6_3mc)", "note": "It is (+1/−1) in HSE06. It isn't settled in r²SCAN.", "HSE06": 0.65, "DD-RSH-CAM": 0.76}, {"member": "Si2CN4 (Aea2)", "note": "It is (+1/−1) in HSE06 and DD-RSH-CAM.", "r²SCAN": 2.16, "HSE06": 1.97, "DD-RSH-CAM": 2.49}, {"member": "HfO2 (Pca2_1)", "note": "It is (+1/−1) in each method.", "r²SCAN": 1.74, "HSE06": 1.57, "DD-RSH-CAM": 1.86}, {"member": "Si3N4 (P6_3/m)", "r²SCAN": 1.3, "HSE06": 1.27, "DD-RSH-CAM": 1.55}, {"member": "BN (F-43m)", "note": "It is (+1/−1) in each method. It was also given starting structures that our other runs suggested, which other members may have lacked. At a charge of +4, +3 and +2 it has taken one N's site in r²SCAN, so the atom without a site is the host's. At a charge of +1 and −1 it has taken one B's site in r²SCAN, so the atom without a site is the host's.", "r²SCAN": 2.68, "HSE06": 2.86, "DD-RSH-CAM": 3.16}, {"member": "Y3Al5O12 (Ia-3d)", "note": "It is (+1/−1) in each method.", "r²SCAN": 0.75, "HSE06": 0.73, "DD-RSH-CAM": 1.2}, {"member": "ZrSiO4 (I4_1/amd)", "note": "It is (+1/−1) in r²SCAN and HSE06.", "r²SCAN": 1.23, "HSE06": 1.14, "DD-RSH-CAM": 1.6}, {"member": "Si3N4 (P31c)", "r²SCAN": 1.24, "HSE06": 1.25, "DD-RSH-CAM": 1.56}, {"member": "YOF (R-3m)", "note": "It is (+1/−1) in each method. It was also given starting structures that our other runs suggested, which other members may have lacked. At a charge of −1 it has taken one F's site in r²SCAN, so the atom without a site is the host's.", "r²SCAN": 1.52, "HSE06": 1.44, "DD-RSH-CAM": 2.01}, {"member": "Si2ON2 (Cmc2_1)", "note": "It is (+1/−1) in r²SCAN and HSE06.", "r²SCAN": 1.65, "HSE06": 1.63, "DD-RSH-CAM": 1.99}, {"member": "MgO (Fm-3m)", "r²SCAN": 0.89, "HSE06": 0.89, "DD-RSH-CAM": 1.43}, {"member": "HfSiO4 (I4_1/amd)", "note": "It is (+1/−1) in each method.", "r²SCAN": 1.93, "HSE06": 1.8, "DD-RSH-CAM": 2.19}, {"member": "MgAl2O4 (Fd-3m)", "note": "It is (+1/−1) in each method. It was also given starting structures that our other runs suggested, which other members may have lacked. At a charge of +4 it has taken one Al's site in r²SCAN, so the atom without a site is the host's. At a charge of +1 it has taken one Mg's site in r²SCAN, so the atom without a site is the host's.", "r²SCAN": 1.02, "HSE06": 1.01, "DD-RSH-CAM": 1.5}, {"member": "SiO2 (P3_221)", "note": "It is (+1/−1) in each method. It was also given starting structures that our other runs suggested, which other members may have lacked.", "r²SCAN": 2.25, "HSE06": 2.27, "DD-RSH-CAM": 3.1}, {"member": "Al2O3 (R-3c)", "note": "It is (+1/−1) in each method. It was also given starting structures that our other runs suggested, which other members may have lacked. At a charge of +4, +3, +2 and +1 it has taken one Al's site in r²SCAN, so the atom without a site is the host's.", "r²SCAN": 1.37, "HSE06": 1.4, "DD-RSH-CAM": 1.67}, {"member": "CaF2 (Fm-3m)", "note": "It is (+1/−1) in each method. It was also given starting structures that our other runs suggested, which other members may have lacked.", "r²SCAN": 2.24, "HSE06": 2.19, "DD-RSH-CAM": 3.08}, {"member": "MgF2 (P4_2/mnm)", "note": "It is (+1/−1) in each method.", "r²SCAN": 2.21, "HSE06": 2.08, "DD-RSH-CAM": 3.13}, {"member": "BeO (P6_3mc)", "note": "At a charge of +1, 0, −1, −3 and −4 it has taken one Be's site in r²SCAN, so the atom without a site is the host's.", "r²SCAN": 3.02, "HSE06": 3.06, "DD-RSH-CAM": 3.71}, {"member": "AlF3 (R-3c)", "note": "It is (+1/−1) in r²SCAN and HSE06.", "r²SCAN": 1.61, "HSE06": 1.64, "DD-RSH-CAM": 2.73}], "agreement": {"margin": 0.05, "all methods": {"on_each_member's_sign": {"agree": 75, "disagree": 0, "too_close_to_tell": 50}, "on_each_pair's_order": {"agree": 5801, "disagree": 73, "too_close_to_tell": 1600}}, "DD-RSH-CAM against HSE06": {"on_each_member's_sign": {"agree": 70, "disagree": 0, "too_close_to_tell": 49}, "on_each_pair's_order": {"agree": 5452, "disagree": 57, "too_close_to_tell": 1512}, "mean_difference": 0.142, "mean_absolute_difference_as_percent_of_the_mean_size": 27.3, "mean_absolute_difference_in_changes_between_members_as_percent_of_their_mean_size": 29.7}, "r²SCAN against HSE06": {"on_each_member's_sign": {"agree": 53, "disagree": 0, "too_close_to_tell": 26}, "on_each_pair's_order": {"agree": 2562, "disagree": 7, "too_close_to_tell": 512}, "mean_difference": 0.0239, "mean_absolute_difference_as_percent_of_the_mean_size": 6.5, "mean_absolute_difference_in_changes_between_members_as_percent_of_their_mean_size": 8.3}, "r²SCAN+rVV10 against HSE06": {"on_each_member's_sign": {"agree": 18, "disagree": 0, "too_close_to_tell": 24}, "on_each_pair's_order": {"agree": 521, "disagree": 0, "too_close_to_tell": 340}, "mean_difference": 0.0112, "mean_absolute_difference_as_percent_of_the_mean_size": 23.6, "mean_absolute_difference_in_changes_between_members_as_percent_of_their_mean_size": 27.9}}}, {"quantity": "the acceptor level, at which it turns negative, in eV above the valence-band top", "methods_and_checks": ["Each member is one guest atom in a supercell at one k-point, corrected for the cell's size, and usually by a larger cell in r²SCAN, which in narrow gaps has four. With VASP its structures were searched for in PBEsol and relaxed in r²SCAN, with rVV10 where that is named. The hybrids HSE06 and DD-RSH-CAM, in our DFT code, start mainly from those and from each other's, and r²SCAN's levels are set against HSE06's band edges, so the three aren't independent. Spin–orbit coupling is left out. Where an element has several sites, members may be on different ones. A value that isn't settled is left out, and the members' own records have further doubts. On 104 measured levels r²SCAN was 14% of the gap off on average, which passed our mark. It missed on 3d metals on a site and in Ge. On 105 measured levels HSE06 was 13% of the gap off on average, which passed our mark. It missed on 3d metals on a site, on interstitials and in Ge. On 98 measured levels DD-RSH-CAM was 16% of the gap off on average, which passed our mark. It missed on 3d metals on a site, on interstitials, in Ge, on single acceptors, on interstitial hydrogen and on 3d metals. The tests of the method as it's run here weren't blind: the calculation, and our rules for which values count, were refined after results on those cases had been seen, though nothing was fitted to them. In earlier blind tests against measurement, all three passed our mark on hydrogen and missed it on single donors, and r²SCAN passed it on 3d metals and missed it on single acceptors. A level in the gap is never negative, so the tally of signs says nothing here."], "members": [{"member": "SnO (P4/nmm)", "note": "None was found in each method."}, {"member": "InN (P6_3mc)", "note": "None was found in each method."}, {"member": "InSb (F-43m)", "note": "None was found in each method."}, {"member": "InAs (F-43m)", "note": "None was found in each method."}, {"member": "MoSi2 (P6_222)", "note": "It is (+1/−1) in each method. At a charge of −1 it has taken one Si's site in r²SCAN, so the atom without a site is the host's.", "r²SCAN": 0.45, "HSE06": 0.47, "DD-RSH-CAM": 0.3}, {"member": "Sb2Te3 (R-3m)", "note": "None was found in each method."}, {"member": "RuSi (P2_13)", "note": "It isn't settled in HSE06 and DD-RSH-CAM. It was also given starting structures that our other runs suggested, which other members may have lacked. At a charge of +1 and 0 it has taken one Si's site in r²SCAN, so the atom without a site is the host's.", "r²SCAN": 0.69}, {"member": "Te (P3_121)", "note": "None was found in each method."}, {"member": "Ge (Fd-3m)", "note": "None was found in each method."}, {"member": "BiSbTe3 (P2/m)", "note": "None was found in each method."}, {"member": "GeTe (R3m)", "note": "It is (+1/−1) in each method.", "r²SCAN+rVV10": 0.55, "HSE06": 0.52, "DD-RSH-CAM": 0.44}, {"member": "GaSb (F-43m)", "note": "It is (+1/−1) in each method. It was also given starting structures that our other runs suggested, which other members may have lacked. At a charge of −1 it has taken one Ga's site in r²SCAN+rVV10, so the atom without a site is the host's.", "r²SCAN+rVV10": 0.82, "HSE06": 0.87, "DD-RSH-CAM": 0.92}, {"member": "As2Te3 (C2/m)", "note": "None is counted, though there may be one, in each method."}, {"member": "Bi3SbTe6 (R-3m)", "note": "None was found in each method."}, {"member": "GeSi3 (P-4m2)", "note": "None was found in each method."}, {"member": "PbSe (Fm-3m)", "note": "None was found in each method."}, {"member": "PbS (Fm-3m)", "note": "None was found in each method."}, {"member": "Bi2Se3 (R-3m)", "note": "None was found in each method."}, {"member": "Bi2Te3 (R-3m)", "note": "None was found in each method."}, {"member": "NbO2 (I4_1/a)", "note": "None is counted, though there may be one, in r²SCAN. It isn't settled in HSE06 and DD-RSH-CAM. The host is probably unstable at 0 K."}, {"member": "In3AlAs4 (P-43m)", "note": "None was found in each method."}, {"member": "GaAlSb2 (P-4m2)", "note": "It is (+1/−1) in each method. At a charge of −1 it has taken one Ga's site in r²SCAN+rVV10, so the atom without a site is the host's.", "r²SCAN+rVV10": 0.92, "HSE06": 0.92, "DD-RSH-CAM": 0.99}, {"member": "As2Se3 (C2/m)", "note": "It is (+1/−3) in r²SCAN+rVV10. It isn't settled in HSE06 and DD-RSH-CAM. It was also given starting structures that our other runs suggested, which other members may have lacked. At a charge of −3 it has taken one As's site in r²SCAN+rVV10, so the atom without a site is the host's.", "r²SCAN+rVV10": 0.81}, {"member": "GeSi (F-43m)", "note": "None was found in each method."}, {"member": "Si (Fd-3m)", "note": "None was found in each method."}, {"member": "Cu2O (Pn-3m)", "note": "It isn't settled in DD-RSH-CAM. It was also given starting structures that our other runs suggested, which other members may have lacked.", "r²SCAN": 1.45, "HSE06": 1.37}, {"member": "In4AsP3 (P-43m)", "note": "None was found in each method."}, {"member": "InSe (R3m)", "note": "None was found in each method."}, {"member": "MoTe2 (P6_3/mmc)", "note": "None was found in each method."}, {"member": "GaAs (F-43m)", "note": "None was found in each method."}, {"member": "MoSe2 (P6_3/mmc)", "note": "None was found in r²SCAN+rVV10 and HSE06. None is counted, though there may be one, in DD-RSH-CAM."}, {"member": "MoS2 (P6_3/mmc)", "note": "None was found in each method."}, {"member": "MoS2 (R3m)", "note": "None was found in each method."}, {"member": "GeSe (Pnma)", "note": "It is (+1/−1) in each method. It was also given starting structures that our other runs suggested, which other members may have lacked. At a charge of −1 it has taken one Ge's site in r²SCAN+rVV10, so the atom without a site is the host's.", "r²SCAN+rVV10": 0.89, "HSE06": 0.94, "DD-RSH-CAM": 0.92}, {"member": "Al2SbAs (P-4m2)", "note": "None was found in each method."}, {"member": "InP (F-43m)", "note": "None was found in each method."}, {"member": "Ga7AlAs8 (F-43m)", "note": "None was found in each method."}, {"member": "CdSe (P6_3mc)", "note": "None was found in each method."}, {"member": "Ge4Se3S (P-1)", "note": "It is (+1/−1) in each method.", "r²SCAN+rVV10": 0.95, "HSE06": 1.02, "DD-RSH-CAM": 1.02}, {"member": "Sb2Se3 (Pnma)", "note": "It is (+1/−1) in each method. It was also given starting structures that our other runs suggested, which other members may have lacked.", "r²SCAN+rVV10": 1.08, "HSE06": 1.2, "DD-RSH-CAM": 1.15}, {"member": "WSe2 (P6_3/mmc)", "note": "None was found in each method."}, {"member": "WS2 (P6_3/mmc)", "note": "None was found in r²SCAN+rVV10. None is counted, though there may be one, in HSE06 and DD-RSH-CAM."}, {"member": "Al4Sb3As (P-43m)", "note": "None was found in each method."}, {"member": "CdTe (F-43m)", "note": "None was found in each method."}, {"member": "Ge4SeS3 (P-1)", "note": "It is (+1/−1) in each method. It was also given starting structures that our other runs suggested, which other members may have lacked. At a charge of −1 it has taken one Ge's site in r²SCAN+rVV10, so the atom without a site is the host's.", "r²SCAN+rVV10": 1.01, "HSE06": 1.05, "DD-RSH-CAM": 1.02}, {"member": "ZnO (P6_3mc)", "note": "None was found in each method."}, {"member": "Ga3AlAs4 (P-43m)", "note": "It is (+1/−1) in each method. At a charge of −1 it has taken one Ga's site in r²SCAN, so the atom without a site is the host's.", "r²SCAN": 1.45, "HSE06": 1.51, "DD-RSH-CAM": 1.62}, {"member": "HfS2 (P-3m1)", "note": "None was found in each method."}, {"member": "BAs (F-43m)", "note": "None was found in each method."}, {"member": "Al8SbAs7 (F-43m)", "note": "None was found in each method."}, {"member": "BP (F-43m)", "note": "None was found in each method."}, {"member": "AlSb (F-43m)", "note": "It isn't settled in r²SCAN+rVV10. At a charge of −1 it has taken one Al's site in r²SCAN+rVV10, so the atom without a site is the host's.", "HSE06": 1.37, "DD-RSH-CAM": 1.44}, {"member": "GaAlAs2 (P-4m2)", "note": "It is (+1/−1) in each method. At a charge of −1 it has taken one Ga's site in r²SCAN, so the atom without a site is the host's.", "r²SCAN": 1.5, "HSE06": 1.55, "DD-RSH-CAM": 1.67}, {"member": "Sb2S3 (Pnma)", "note": "It is (+1/−1) in each method. It was also given starting structures that our other runs suggested, which other members may have lacked. At a charge of −3 it has taken one Sb's site in r²SCAN+rVV10, so the atom without a site is the host's.", "r²SCAN+rVV10": 1.33, "HSE06": 1.4, "DD-RSH-CAM": 1.39}, {"member": "As2Se3 (P2_1/c)", "note": "It is (+1/−1) in each method. It was also given starting structures that our other runs suggested, which other members may have lacked. At a charge of −3 it has taken one As's site in r²SCAN+rVV10, so the atom without a site is the host's.", "r²SCAN+rVV10": 1.65, "HSE06": 1.76, "DD-RSH-CAM": 1.84}, {"member": "CdS (F-43m)", "note": "None was found in each method."}, {"member": "Ta3N5 (Cmcm)", "note": "None is counted, though there may be one, in each method."}, {"member": "CdS (P6_3mc)", "note": "None was found in each method."}, {"member": "In2O3 (Ia-3)", "note": "None was found in r²SCAN and HSE06. None is counted, though there may be one, in DD-RSH-CAM."}, {"member": "SiC (F-43m)", "note": "None is counted, though there may be one, in each method."}, {"member": "SnO2 (P4_2/mnm)", "note": "None was found in HSE06. None is counted, though there may be one, in r²SCAN and DD-RSH-CAM."}, {"member": "ZnInGaO4 (R3m)", "note": "None was found in r²SCAN and HSE06. None is counted, though there may be one, in DD-RSH-CAM."}, {"member": "GeSe2 (I-42d)", "note": "It is (+1/−1) in each method.", "r²SCAN+rVV10": 1.8, "HSE06": 1.98, "DD-RSH-CAM": 2.25}, {"member": "AlAs (F-43m)", "note": "None was found in r²SCAN and HSE06. It isn't settled in DD-RSH-CAM."}, {"member": "GaP (F-43m)", "note": "It is (+1/−1) in r²SCAN. It isn't settled in HSE06 and DD-RSH-CAM.", "r²SCAN": 1.82}, {"member": "ZnTe (F-43m)", "note": "It is (+1/−1) in each method. At a charge of −1 it has taken one Zn's site in r²SCAN+rVV10, so the atom without a site is the host's.", "r²SCAN+rVV10": 1.92, "HSE06": 2.01, "DD-RSH-CAM": 2.32}, {"member": "ZnSe (F-43m)", "note": "None was found in each method."}, {"member": "Ga3AlP4 (P-43m)", "note": "It is (+1/−1) in each method. At a charge of −1 it has taken one Ga's site in r²SCAN, so the atom without a site is the host's.", "r²SCAN": 1.88, "HSE06": 1.94, "DD-RSH-CAM": 2.04}, {"member": "InAlP2 (P-4m2)", "note": "It is (+1/−1) in each method.", "r²SCAN": 2.14, "HSE06": 2.17, "DD-RSH-CAM": 2.28}, {"member": "AlP (F-43m)", "note": "None was found in each method."}, {"member": "GaAl3P4 (P-43m)", "note": "It is (+1/−1) in each method.", "r²SCAN": 1.99, "HSE06": 2.01, "DD-RSH-CAM": 2.14}, {"member": "MgZn7Se8 (F-43m)", "note": "None was found in each method."}, {"member": "Zn2SnO4 (P4_122)", "note": "None was found in each method. At a charge of +4 and +3 it has taken one Zn's site in r²SCAN, so the atom without a site is the host's."}, {"member": "InAl3P4 (P-43m)", "note": "It is (+1/−1) in DD-RSH-CAM. None was found in r²SCAN.", "HSE06": 2.39, "DD-RSH-CAM": 2.45}, {"member": "MgZn3Se4 (P-43m)", "note": "None was found in each method."}, {"member": "PbTiO3 (P4mm)", "note": "None is counted, though there may be one, in each method."}, {"member": "TiO2 (P4_2/mnm)", "note": "None is counted, though there may be one, in each method."}, {"member": "BaTiO3 (P4mm)", "note": "None is counted, though there may be one, in each method. The host is probably unstable at 0 K."}, {"member": "CeO2 (Fm-3m)", "note": "None is counted, though there may be one, in r²SCAN. It isn't settled in HSE06 and DD-RSH-CAM."}, {"member": "SrTiO3 (Pm-3m)", "note": "None is counted, though there may be one, in each method. The host is probably unstable at 0 K."}, {"member": "GaN (P6_3mc)", "note": "None is counted, though there may be one, in each method."}, {"member": "Zn4SeS3 (P-43m)", "note": "It is (+1/−1) in each method.", "r²SCAN": 2.87, "HSE06": 2.99, "DD-RSH-CAM": 3.52}, {"member": "Mg3CdTe4 (P-43m)", "note": "It is (+1/−1) in each method.", "r²SCAN+rVV10": 2.45, "HSE06": 2.49, "DD-RSH-CAM": 2.88}, {"member": "MgZnSe2 (P-4m2)", "note": "It is (+1/−1) in r²SCAN+rVV10 and DD-RSH-CAM. None was found in HSE06.", "r²SCAN+rVV10": 2.82, "DD-RSH-CAM": 3.53}, {"member": "GeO2 (P4_2/mnm)", "note": "None is counted, though there may be one, in each method."}, {"member": "TiO2 (I4_1/amd)", "note": "None is counted, though there may be one, in each method."}, {"member": "SiC (P6_3mc)", "note": "It is (+1/−1) in HSE06 and DD-RSH-CAM. It was also given starting structures that our other runs suggested, which other members may have lacked. At a charge of +3, +2 and −1 it has taken one Si's site in r²SCAN, so the atom without a site is the host's.", "r²SCAN": 2.43, "HSE06": 2.38, "DD-RSH-CAM": 2.52}, {"member": "MgZnO2 (Pmc2_1)", "note": "None was found in r²SCAN and HSE06. It isn't settled in DD-RSH-CAM."}, {"member": "ZnS (F-43m)", "note": "It is (+1/−1) in each method.", "r²SCAN": 3.12, "HSE06": 3.27, "DD-RSH-CAM": 3.85}, {"member": "BaTiO3 (R3m)", "note": "None is counted, though there may be one, in each method."}, {"member": "SrBi2Ta2O9 (Cmc2_1)", "note": "None is counted, though there may be one, in each method."}, {"member": "Pb2ZrTiO6 (R3m)", "note": "It is (+1/−1) in each method.", "r²SCAN": 3.36, "HSE06": 3.23, "DD-RSH-CAM": 3.24}, {"member": "Ga2O3 (C2/m)", "note": "None is counted, though there may be one, in r²SCAN. It isn't settled in HSE06 and DD-RSH-CAM."}, {"member": "Nb2O5 (C2/c)", "note": "None is counted, though there may be one, in each method."}, {"member": "B4C (Cm)", "note": "It is (+1/−1) in each method. At a charge of −2 and −3 it has taken one B's site in r²SCAN, so the atom without a site is the host's.", "r²SCAN": 2.73, "HSE06": 2.67, "DD-RSH-CAM": 2.76}, {"member": "PbZrO3 (Pbam)", "note": "It is (+1/−1) in r²SCAN and HSE06. It isn't settled in DD-RSH-CAM. The host is probably unstable at 0 K.", "r²SCAN": 3.31, "HSE06": 3.4}, {"member": "TeO2 (P4_12_12)", "note": "It is (+1/−1) in each method.", "r²SCAN": 2.71, "HSE06": 2.63, "DD-RSH-CAM": 3.14}, {"member": "Ga2O3 (R-3c)", "note": "None was found in r²SCAN and HSE06. None is counted, though there may be one, in DD-RSH-CAM. It was also given starting structures that our other runs suggested, which other members may have lacked. At a charge of +5, +4 and +3 it has taken one Ga's site in r²SCAN, so the atom without a site is the host's."}, {"member": "Ta2O5 (C2/c)", "note": "None was found in r²SCAN and HSE06. It isn't settled in DD-RSH-CAM."}, {"member": "InAl7N8 (Cm)", "note": "It is (+1/−1) in HSE06 and DD-RSH-CAM. None is counted, though there may be one, in r²SCAN.", "HSE06": 4.47, "DD-RSH-CAM": 5.04}, {"member": "La2O3 (Ia-3)", "note": "It is (+1/−1) in each method. At a charge of −3 the larger supercell gave no usable energy for its lowest state.", "r²SCAN": 3.92, "HSE06": 4.05, "DD-RSH-CAM": 5.06}, {"member": "LiNbO3 (R3c)", "note": "None is counted, though there may be one, in r²SCAN. It isn't settled in HSE06. At a charge of +5, +4, +3, +2, +1 and 0 it has taken one Li's site in r²SCAN, so the atom without a site is the host's.", "DD-RSH-CAM": 5.68}, {"member": "ZrO2 (P2_1/c)", "note": "It is (+1/−1) in each method.", "r²SCAN": 4.47, "HSE06": 4.63, "DD-RSH-CAM": 5.38}, {"member": "HfZrO4 (Cmmm)", "note": "It is (+1/−1) in each method.", "r²SCAN": 4.46, "HSE06": 4.67, "DD-RSH-CAM": 5.52}, {"member": "GeO2 (P3_121)", "note": "None is counted, though there may be one, in each method. It was also given starting structures that our other runs suggested, which other members may have lacked."}, {"member": "La2O3 (P-3m1)", "note": "It is (+1/−1) in each method.", "r²SCAN": 4.01, "HSE06": 3.98, "DD-RSH-CAM": 4.66}, {"member": "HfZrO4 (P-1)", "note": "It is (+1/−1) in each method.", "r²SCAN": 4.57, "HSE06": 4.71, "DD-RSH-CAM": 5.49}, {"member": "Al7BN8 (Cm)", "note": "It is (+1/−1) in each method. It was also given starting structures that our other runs suggested, which other members may have lacked. At a charge of +3, +2, +1, −1, −2 and −3 it has taken one B's site in r²SCAN, so the atom without a site is the host's.", "r²SCAN": 3.92, "HSE06": 3.9, "DD-RSH-CAM": 4.67}, {"member": "C (Fd-3m)", "note": "It was also given starting structures that our other runs suggested, which other members may have lacked. At a charge of +2, +1, 0, −1 and −2 it has taken one C's site in r²SCAN, so the atom without a site is the host's.", "r²SCAN": 3.55, "HSE06": 3.33, "DD-RSH-CAM": 3.52}, {"member": "LiTaO3 (R3c)", "note": "None is counted, though there may be one, in r²SCAN and HSE06. It isn't settled in DD-RSH-CAM. At a charge of +5, +4, +3, +2, +1 and 0 it has taken one Li's site in r²SCAN, so the atom without a site is the host's."}, {"member": "LaAlO3 (R-3c)", "note": "It is (+1/−1) in each method. At a charge of −1 it has taken one O's site in r²SCAN, so the atom without a site is the host's.", "r²SCAN": 4.91, "HSE06": 4.96, "DD-RSH-CAM": 5.74}, {"member": "ZrO2 (Pca2_1)", "note": "It is (+1/−1) in each method.", "r²SCAN": 4.21, "HSE06": 4.35, "DD-RSH-CAM": 5.07}, {"member": "Sc2O3 (Ia-3)", "note": "It is (+1/−1) in each method.", "r²SCAN": 4.56, "HSE06": 4.67, "DD-RSH-CAM": 5.61}, {"member": "Dy2O3 (Ia-3)", "note": "It is (+1/−1) in each method.", "r²SCAN": 4.29, "HSE06": 4.38, "DD-RSH-CAM": 5.41}, {"member": "GaAl7N8 (Cm)", "note": "It is (+1/−1) in each method.", "r²SCAN": 4.41, "HSE06": 4.44, "DD-RSH-CAM": 5.19}, {"member": "HfZrO4 (P2_1)", "note": "It is (+1/−1) in each method. At a charge of −3 it has taken one O's site in r²SCAN, so the atom without a site is the host's.", "r²SCAN": 4.22, "HSE06": 4.34, "DD-RSH-CAM": 5.08}, {"member": "HfO2 (P2_1/c)", "note": "It is (+1/−1) in each method.", "r²SCAN": 4.65, "HSE06": 4.81, "DD-RSH-CAM": 5.62}, {"member": "ZrO2 (P4_2/nmc)", "note": "It is (+1/−1) in each method.", "r²SCAN": 5.05, "HSE06": 5.07, "DD-RSH-CAM": 5.72}, {"member": "ScAl7N8 (Cm)", "note": "It is (+1/−1) in each method.", "r²SCAN": 4.57, "HSE06": 4.55, "DD-RSH-CAM": 5.14}, {"member": "Y2O3 (Ia-3)", "note": "It is (+1/−1) in each method.", "r²SCAN": 4.32, "HSE06": 4.35, "DD-RSH-CAM": 5.44}, {"member": "BN (P6_3/mmc)", "r²SCAN+rVV10": 4.36, "HSE06": 4.33, "DD-RSH-CAM": 5.31}, {"member": "AlN (P6_3mc)", "note": "It is (+1/−1) in HSE06. It isn't settled in r²SCAN.", "HSE06": 4.94, "DD-RSH-CAM": 5.67}, {"member": "Si2CN4 (Aea2)", "note": "It is (+1/−1) in HSE06 and DD-RSH-CAM.", "r²SCAN": 3.8, "HSE06": 3.81, "DD-RSH-CAM": 4.97}, {"member": "HfO2 (Pca2_1)", "note": "It is (+1/−1) in each method.", "r²SCAN": 4.34, "HSE06": 4.53, "DD-RSH-CAM": 5.26}, {"member": "Si3N4 (P6_3/m)", "r²SCAN": 4.66, "HSE06": 4.68, "DD-RSH-CAM": 5.56}, {"member": "BN (F-43m)", "note": "It is (+1/−1) in each method. It was also given starting structures that our other runs suggested, which other members may have lacked. At a charge of +4, +3 and +2 it has taken one N's site in r²SCAN, so the atom without a site is the host's. At a charge of +1 and −1 it has taken one B's site in r²SCAN, so the atom without a site is the host's.", "r²SCAN": 3.11, "HSE06": 2.93, "DD-RSH-CAM": 3.38}, {"member": "Y3Al5O12 (Ia-3d)", "note": "It is (+1/−1) in each method.", "r²SCAN": 5.5, "HSE06": 5.55, "DD-RSH-CAM": 6.88}, {"member": "ZrSiO4 (I4_1/amd)", "note": "It is (+1/−1) in r²SCAN and HSE06.", "r²SCAN": 5.22, "HSE06": 5.32, "DD-RSH-CAM": 6.62}, {"member": "Si3N4 (P31c)", "r²SCAN": 5.01, "HSE06": 4.94, "DD-RSH-CAM": 5.77}, {"member": "YOF (R-3m)", "note": "It is (+1/−1) in each method. It was also given starting structures that our other runs suggested, which other members may have lacked. At a charge of −1 it has taken one F's site in r²SCAN, so the atom without a site is the host's.", "r²SCAN": 5.12, "HSE06": 5.19, "DD-RSH-CAM": 6.52}, {"member": "Si2ON2 (Cmc2_1)", "note": "It is (+1/−1) in r²SCAN and HSE06.", "r²SCAN": 4.96, "HSE06": 4.97, "DD-RSH-CAM": 6.39}, {"member": "MgO (Fm-3m)", "r²SCAN": 6.3, "HSE06": 6.29, "DD-RSH-CAM": 7.75}, {"member": "HfSiO4 (I4_1/amd)", "note": "It is (+1/−1) in each method.", "r²SCAN": 5.32, "HSE06": 5.44, "DD-RSH-CAM": 6.71}, {"member": "MgAl2O4 (Fd-3m)", "note": "It is (+1/−1) in each method. It was also given starting structures that our other runs suggested, which other members may have lacked. At a charge of +4 it has taken one Al's site in r²SCAN, so the atom without a site is the host's. At a charge of +1 it has taken one Mg's site in r²SCAN, so the atom without a site is the host's.", "r²SCAN": 6.16, "HSE06": 6.17, "DD-RSH-CAM": 7.73}, {"member": "SiO2 (P3_221)", "note": "It is (+1/−1) in each method. It was also given starting structures that our other runs suggested, which other members may have lacked.", "r²SCAN": 5.54, "HSE06": 5.55, "DD-RSH-CAM": 7.86}, {"member": "Al2O3 (R-3c)", "note": "It is (+1/−1) in each method. It was also given starting structures that our other runs suggested, which other members may have lacked. At a charge of +4, +3, +2 and +1 it has taken one Al's site in r²SCAN, so the atom without a site is the host's.", "r²SCAN": 6.74, "HSE06": 6.72, "DD-RSH-CAM": 8.32}, {"member": "CaF2 (Fm-3m)", "note": "It is (+1/−1) in each method. It was also given starting structures that our other runs suggested, which other members may have lacked.", "r²SCAN": 7.2, "HSE06": 7.25, "DD-RSH-CAM": 10.26}, {"member": "MgF2 (P4_2/mnm)", "note": "It is (+1/−1) in each method.", "r²SCAN": 7.26, "HSE06": 7.39, "DD-RSH-CAM": 11.09}, {"member": "BeO (P6_3mc)", "note": "At a charge of +1, 0, −1, −3 and −4 it has taken one Be's site in r²SCAN, so the atom without a site is the host's.", "r²SCAN": 7.25, "HSE06": 7.06, "DD-RSH-CAM": 8.55}, {"member": "AlF3 (R-3c)", "note": "It is (+1/−1) in r²SCAN and HSE06.", "r²SCAN": 8.91, "HSE06": 8.91, "DD-RSH-CAM": 12.85}], "agreement": {"margin": 0.05, "all methods": {"on_each_member's_sign": {"agree": 67, "disagree": 0}, "on_each_pair's_order": {"agree": 2023, "disagree": 29, "too_close_to_tell": 72}}, "DD-RSH-CAM against HSE06": {"on_each_member's_sign": {"agree": 64, "disagree": 0}, "on_each_pair's_order": {"agree": 1932, "disagree": 21, "too_close_to_tell": 63}, "mean_difference": 0.759, "mean_absolute_difference_as_percent_of_the_mean_size": 20.7, "mean_absolute_difference_in_changes_between_members_as_percent_of_their_mean_size": 37.5}, "r²SCAN against HSE06": {"on_each_member's_sign": {"agree": 49, "disagree": 0}, "on_each_pair's_order": {"agree": 1133, "disagree": 6, "too_close_to_tell": 37}, "mean_difference": -0.0327, "mean_absolute_difference_as_percent_of_the_mean_size": 1.9, "mean_absolute_difference_in_changes_between_members_as_percent_of_their_mean_size": 5.6}, "r²SCAN+rVV10 against HSE06": {"on_each_member's_sign": {"agree": 13, "disagree": 0}, "on_each_pair's_order": {"agree": 73, "disagree": 0, "too_close_to_tell": 5}, "mean_difference": -0.0585, "mean_absolute_difference_as_percent_of_the_mean_size": 4.3, "mean_absolute_difference_in_changes_between_members_as_percent_of_their_mean_size": 6.7}}}, {"quantity": "formation energy from the elements at 0 K, with the Fermi level in mid-gap, in eV", "methods_and_checks": ["The guest comes from its element at 0 K, and any atom that it replaces returns to its own, so no compound limits their chemical potentials. The Fermi level is in the middle of HSE06's gap, and each method has its own lowest charge there. The elements have r²SCAN's structures and magnetic orders in each method, but for weak moments and moves worth under 0.05 eV, and any change that r²SCAN found in a larger supercell is added in each. Unless it's noted otherwise, the r²SCAN and rev-vdW-DF2 values are VASP's, shifted by our DFT code's difference from it on single points in r²SCAN. The HSE06 value comes from the same code and supercells as its levels, with no dispersion forces. The rev-vdW-DF2 value comes from single points in VASP on r²SCAN's structures and spins, at each charge within 0.5 eV of the lowest in r²SCAN. HSE06's and rev-vdW-DF2's formation energies haven't been checked against measurements."], "members": [{"member": "SnO (P4/nmm)", "r²SCAN+rVV10": 2.23, "HSE06": 2.32, "rev-vdW-DF2": 2.56}, {"member": "InN (P6_3mc)", "r²SCAN": 2.73, "HSE06": 2.86, "rev-vdW-DF2": 2.72}, {"member": "InSb (F-43m)", "r²SCAN+rVV10": 0.76, "HSE06": 0.68, "rev-vdW-DF2": 0.73}, {"member": "InAs (F-43m)", "r²SCAN+rVV10": 0.85, "HSE06": 0.76, "rev-vdW-DF2": 0.86}, {"member": "MoSi2 (P6_222)", "note": "At a charge of −1 it has taken one Si's site in r²SCAN, so the atom without a site is the host's.", "r²SCAN": 7.39, "HSE06": 7.53, "rev-vdW-DF2": 7.47}, {"member": "Sb2Te3 (R-3m)", "r²SCAN+rVV10": 0.59, "HSE06": 0.47, "rev-vdW-DF2": 0.63}, {"member": "Te (P3_121)", "r²SCAN+rVV10": 0.78, "HSE06": 0.76, "rev-vdW-DF2": 0.74}, {"member": "Ge (Fd-3m)", "r²SCAN": 2.44, "HSE06": 2.31, "rev-vdW-DF2": 2.33}, {"member": "BiSbTe3 (P2/m)", "r²SCAN+rVV10": 0.44, "HSE06": 0.32, "rev-vdW-DF2": 0.47}, {"member": "GeTe (R3m)", "r²SCAN+rVV10": 1.57, "HSE06": 1.52, "rev-vdW-DF2": 1.51}, {"member": "GaSb (F-43m)", "note": "It was also given starting structures that our other runs suggested, which other members may have lacked. At a charge of −1 it has taken one Ga's site in r²SCAN+rVV10, so the atom without a site is the host's.", "r²SCAN+rVV10": 1.48, "HSE06": 1.43, "rev-vdW-DF2": 1.46}, {"member": "As2Te3 (C2/m)", "r²SCAN+rVV10": 0.47, "HSE06": 0.39, "rev-vdW-DF2": 0.44}, {"member": "Bi3SbTe6 (R-3m)", "r²SCAN+rVV10": 0.37, "HSE06": 0.22, "rev-vdW-DF2": 0.42}, {"member": "GeSi3 (P-4m2)", "r²SCAN": 2.32, "HSE06": 2.26, "rev-vdW-DF2": 2.25}, {"member": "PbSe (Fm-3m)", "r²SCAN+rVV10": 1.08, "HSE06": 1.03, "rev-vdW-DF2": 1.14}, {"member": "PbS (Fm-3m)", "r²SCAN+rVV10": 1.37, "HSE06": 1.36, "rev-vdW-DF2": 1.48}, {"member": "Bi2Se3 (R-3m)", "r²SCAN+rVV10": 0.16, "HSE06": 0.04, "rev-vdW-DF2": 0.2}, {"member": "Bi2Te3 (R-3m)", "r²SCAN+rVV10": 0.31, "HSE06": 0.17, "rev-vdW-DF2": 0.35}, {"member": "NbO2 (I4_1/a)", "note": "The host is probably unstable at 0 K.", "r²SCAN": 4.78, "rev-vdW-DF2": 4.39}, {"member": "In3AlAs4 (P-43m)", "r²SCAN+rVV10": 1.17, "HSE06": 1.08, "rev-vdW-DF2": 1.16}, {"member": "GaAlSb2 (P-4m2)", "note": "At a charge of −1 it has taken one Ga's site in r²SCAN+rVV10, so the atom without a site is the host's.", "r²SCAN+rVV10": 1.31, "HSE06": 1.26, "rev-vdW-DF2": 1.29}, {"member": "As2Se3 (C2/m)", "note": "It was also given starting structures that our other runs suggested, which other members may have lacked. At a charge of −3 it has taken one As's site in r²SCAN+rVV10, so the atom without a site is the host's.", "r²SCAN+rVV10": 0.43, "rev-vdW-DF2": 0.45}, {"member": "GeSi (F-43m)", "r²SCAN": 2.49, "HSE06": 2.42, "rev-vdW-DF2": 2.42}, {"member": "Si (Fd-3m)", "r²SCAN": 2.42, "HSE06": 2.4, "rev-vdW-DF2": 2.4}, {"member": "Cu2O (Pn-3m)", "note": "The charge in mid-gap is +1 in r²SCAN, +1 in HSE06, 0 in rev-vdW-DF2. It was also given starting structures that our other runs suggested, which other members may have lacked.", "r²SCAN": 2.35, "HSE06": 3.3, "rev-vdW-DF2": 2.45}, {"member": "In4AsP3 (P-43m)", "r²SCAN+rVV10": 1.17, "HSE06": 1.11, "rev-vdW-DF2": 1.21}, {"member": "InSe (R3m)", "r²SCAN+rVV10": 0.79, "HSE06": 0.73, "rev-vdW-DF2": 0.87}, {"member": "MoTe2 (P6_3/mmc)", "r²SCAN+rVV10": 1.36, "HSE06": 1.38, "rev-vdW-DF2": 1.4}, {"member": "GaAs (F-43m)", "r²SCAN": 2.15, "HSE06": 2.04, "rev-vdW-DF2": 2.09}, {"member": "MoSe2 (P6_3/mmc)", "r²SCAN+rVV10": 1.85, "HSE06": 1.91, "rev-vdW-DF2": 1.93}, {"member": "MoS2 (P6_3/mmc)", "r²SCAN+rVV10": 1.8, "HSE06": 1.88, "rev-vdW-DF2": 1.93}, {"member": "MoS2 (R3m)", "r²SCAN+rVV10": 1.8, "HSE06": 1.9, "rev-vdW-DF2": 1.95}, {"member": "GeSe (Pnma)", "note": "It was also given starting structures that our other runs suggested, which other members may have lacked. At a charge of −1 it has taken one Ge's site in r²SCAN+rVV10, so the atom without a site is the host's.", "r²SCAN+rVV10": 1.22, "HSE06": 1.12, "rev-vdW-DF2": 1.23}, {"member": "Al2SbAs (P-4m2)", "r²SCAN+rVV10": 1.24, "HSE06": 1.19, "rev-vdW-DF2": 1.21}, {"member": "InP (F-43m)", "r²SCAN+rVV10": 1.28, "HSE06": 1.24, "rev-vdW-DF2": 1.33}, {"member": "Ga7AlAs8 (F-43m)", "r²SCAN": 2.11, "HSE06": 2.0, "rev-vdW-DF2": 2.04}, {"member": "CdSe (P6_3mc)", "r²SCAN+rVV10": 0.55, "HSE06": 0.54, "rev-vdW-DF2": 0.61}, {"member": "Ge4Se3S (P-1)", "r²SCAN+rVV10": 1.22, "HSE06": 1.13, "rev-vdW-DF2": 1.24}, {"member": "Sb2Se3 (Pnma)", "note": "It was also given starting structures that our other runs suggested, which other members may have lacked.", "r²SCAN+rVV10": 0.53, "rev-vdW-DF2": 0.56}, {"member": "WSe2 (P6_3/mmc)", "r²SCAN+rVV10": 2.14, "HSE06": 2.21, "rev-vdW-DF2": 2.17}, {"member": "WS2 (P6_3/mmc)", "r²SCAN+rVV10": 2.15, "HSE06": 2.31, "rev-vdW-DF2": 2.24}, {"member": "Al4Sb3As (P-43m)", "r²SCAN+rVV10": 1.12, "HSE06": 1.06, "rev-vdW-DF2": 1.1}, {"member": "CdTe (F-43m)", "r²SCAN+rVV10": 0.69, "HSE06": 0.6, "rev-vdW-DF2": 0.72}, {"member": "Ge4SeS3 (P-1)", "note": "It was also given starting structures that our other runs suggested, which other members may have lacked. At a charge of −1 it has taken one Ge's site in r²SCAN+rVV10, so the atom without a site is the host's.", "r²SCAN+rVV10": 1.27, "HSE06": 1.22, "rev-vdW-DF2": 1.33}, {"member": "ZnO (P6_3mc)", "r²SCAN": 2.97, "HSE06": 3.36, "rev-vdW-DF2": 3.18}, {"member": "Ga3AlAs4 (P-43m)", "note": "At a charge of −1 it has taken one Ga's site in r²SCAN, so the atom without a site is the host's.", "r²SCAN": 2.14, "HSE06": 2.03, "rev-vdW-DF2": 2.07}, {"member": "HfS2 (P-3m1)", "r²SCAN+rVV10": 0.05, "HSE06": 0.08, "rev-vdW-DF2": 0.09}, {"member": "BAs (F-43m)", "r²SCAN": 6.5, "HSE06": 6.4, "rev-vdW-DF2": 6.36}, {"member": "Al8SbAs7 (F-43m)", "r²SCAN": 1.69, "HSE06": 1.61, "rev-vdW-DF2": 1.64}, {"member": "BP (F-43m)", "r²SCAN": 8.03, "HSE06": 7.99, "rev-vdW-DF2": 7.88}, {"member": "AlSb (F-43m)", "note": "At a charge of −1 it has taken one Al's site in r²SCAN+rVV10, so the atom without a site is the host's.", "HSE06": 1.33}, {"member": "GaAlAs2 (P-4m2)", "note": "At a charge of −1 it has taken one Ga's site in r²SCAN, so the atom without a site is the host's.", "r²SCAN": 2.08, "HSE06": 1.97, "rev-vdW-DF2": 2.02}, {"member": "Sb2S3 (Pnma)", "note": "It was also given starting structures that our other runs suggested, which other members may have lacked. At a charge of −3 it has taken one Sb's site in r²SCAN+rVV10, so the atom without a site is the host's.", "r²SCAN+rVV10": 0.57, "HSE06": 0.56, "rev-vdW-DF2": 0.66}, {"member": "As2Se3 (P2_1/c)", "note": "It was also given starting structures that our other runs suggested, which other members may have lacked. At a charge of −3 it has taken one As's site in r²SCAN+rVV10, so the atom without a site is the host's.", "r²SCAN+rVV10": 0.37, "HSE06": 0.35, "rev-vdW-DF2": 0.29}, {"member": "CdS (F-43m)", "r²SCAN": 0.7, "HSE06": 0.67, "rev-vdW-DF2": 0.79}, {"member": "Ta3N5 (Cmcm)", "r²SCAN": 0.98, "HSE06": 0.94, "rev-vdW-DF2": 0.9}, {"member": "CdS (P6_3mc)", "r²SCAN+rVV10": 0.76, "HSE06": 0.82, "rev-vdW-DF2": 0.87}, {"member": "In2O3 (Ia-3)", "r²SCAN": 2.2, "HSE06": 2.4, "rev-vdW-DF2": 2.26}, {"member": "SiC (F-43m)", "r²SCAN": 9.51, "HSE06": 9.44, "rev-vdW-DF2": 9.29}, {"member": "SnO2 (P4_2/mnm)", "note": "The charge in mid-gap is +2 in r²SCAN, +1 in HSE06, +1 in rev-vdW-DF2.", "r²SCAN": 3.22, "HSE06": 3.41, "rev-vdW-DF2": 3.1}, {"member": "ZnInGaO4 (R3m)", "r²SCAN": 2.71, "HSE06": 2.97, "rev-vdW-DF2": 2.84}, {"member": "GeSe2 (I-42d)", "r²SCAN+rVV10": 0.23, "HSE06": 0.13, "rev-vdW-DF2": 0.16}, {"member": "AlAs (F-43m)", "r²SCAN": 1.93, "HSE06": 1.82, "rev-vdW-DF2": 1.87}, {"member": "GaP (F-43m)", "r²SCAN": 2.79, "HSE06": 2.7, "rev-vdW-DF2": 2.75}, {"member": "ZnTe (F-43m)", "note": "At a charge of −1 it has taken one Zn's site in r²SCAN+rVV10, so the atom without a site is the host's.", "r²SCAN+rVV10": 1.47, "HSE06": 1.45, "rev-vdW-DF2": 1.49}, {"member": "ZnSe (F-43m)", "r²SCAN": 1.59, "HSE06": 1.57, "rev-vdW-DF2": 1.58}, {"member": "Ga3AlP4 (P-43m)", "note": "At a charge of −1 it has taken one Ga's site in r²SCAN, so the atom without a site is the host's.", "r²SCAN": 2.54, "HSE06": 2.46, "rev-vdW-DF2": 2.5}, {"member": "InAlP2 (P-4m2)", "r²SCAN": 1.78, "HSE06": 1.7, "rev-vdW-DF2": 1.75}, {"member": "AlP (F-43m)", "r²SCAN": 1.98, "HSE06": 1.9, "rev-vdW-DF2": 1.96}, {"member": "GaAl3P4 (P-43m)", "r²SCAN": 2.15, "HSE06": 2.08, "rev-vdW-DF2": 2.11}, {"member": "MgZn7Se8 (F-43m)", "r²SCAN": 1.48, "HSE06": 1.45, "rev-vdW-DF2": 1.52}, {"member": "Zn2SnO4 (P4_122)", "note": "At a charge of +4 and +3 it has taken one Zn's site in r²SCAN, so the atom without a site is the host's.", "r²SCAN": 2.46, "HSE06": 2.72, "rev-vdW-DF2": 2.7}, {"member": "InAl3P4 (P-43m)", "r²SCAN": 1.85, "HSE06": 1.77, "rev-vdW-DF2": 1.82}, {"member": "MgZn3Se4 (P-43m)", "r²SCAN": 1.45, "HSE06": 1.36, "rev-vdW-DF2": 1.43}, {"member": "PbTiO3 (P4mm)", "r²SCAN": 3.3, "HSE06": 3.31, "rev-vdW-DF2": 3.35}, {"member": "WO3 (P2_1/c)", "r²SCAN": -0.22, "rev-vdW-DF2": -0.05}, {"member": "TiO2 (P4_2/mnm)", "note": "The shift of VASP's values is 0.32 eV downwards.", "r²SCAN": 3.27, "HSE06": 3.15, "rev-vdW-DF2": 3.23}, {"member": "BaTiO3 (P4mm)", "note": "The shift of VASP's values is 0.48 eV downwards. The host is probably unstable at 0 K.", "r²SCAN": 4.71, "HSE06": 4.82, "rev-vdW-DF2": 4.79}, {"member": "CeO2 (Fm-3m)", "r²SCAN": 2.83, "rev-vdW-DF2": 2.94}, {"member": "SrTiO3 (Pm-3m)", "note": "The charge in mid-gap is +2 in r²SCAN, +1 in HSE06, +1 in rev-vdW-DF2. The host is probably unstable at 0 K.", "r²SCAN": 4.81, "HSE06": 4.87, "rev-vdW-DF2": 4.74}, {"member": "GaN (P6_3mc)", "r²SCAN": 6.66, "HSE06": 6.74, "rev-vdW-DF2": 6.65}, {"member": "Zn4SeS3 (P-43m)", "r²SCAN": 2.01, "HSE06": 2.02, "rev-vdW-DF2": 2.02}, {"member": "Mg3CdTe4 (P-43m)", "r²SCAN+rVV10": 0.82, "HSE06": 0.67, "rev-vdW-DF2": 0.8}, {"member": "MgZnSe2 (P-4m2)", "r²SCAN+rVV10": 1.33, "HSE06": 1.23, "rev-vdW-DF2": 1.32}, {"member": "GeO2 (P4_2/mnm)", "note": "The shift of VASP's values is 0.30 eV downwards.", "r²SCAN": 6.64, "HSE06": 6.71, "rev-vdW-DF2": 6.46}, {"member": "TiO2 (I4_1/amd)", "r²SCAN": 1.7, "HSE06": 1.75, "rev-vdW-DF2": 1.81}, {"member": "SiC (P6_3mc)", "note": "It was also given starting structures that our other runs suggested, which other members may have lacked. At a charge of +3, +2 and −1 it has taken one Si's site in r²SCAN, so the atom without a site is the host's.", "r²SCAN": 9.78, "HSE06": 9.62, "rev-vdW-DF2": 9.73}, {"member": "MgZnO2 (Pmc2_1)", "r²SCAN": 3.21, "HSE06": 3.47, "rev-vdW-DF2": 3.36}, {"member": "ZnS (F-43m)", "r²SCAN": 2.37, "HSE06": 2.37, "rev-vdW-DF2": 2.41}, {"member": "BaTiO3 (R3m)", "note": "The charge in mid-gap is +2 in r²SCAN, +1 in HSE06, +1 in rev-vdW-DF2. The shift of VASP's values is 0.46 eV downwards.", "r²SCAN": 5.39, "HSE06": 5.48, "rev-vdW-DF2": 5.38}, {"member": "SrBi2Ta2O9 (Cmc2_1)", "r²SCAN": 1.77, "HSE06": 1.81, "rev-vdW-DF2": 1.89}, {"member": "Pb2ZrTiO6 (R3m)", "r²SCAN": 2.91, "rev-vdW-DF2": 2.9}, {"member": "Ga2O3 (C2/m)", "r²SCAN": 3.58, "HSE06": 3.75, "rev-vdW-DF2": 3.59}, {"member": "Nb2O5 (C2/c)", "note": "The shift of VASP's values is 0.24 eV downwards.", "r²SCAN": 1.07, "HSE06": 1.1, "rev-vdW-DF2": 1.16}, {"member": "B4C (Cm)", "note": "At a charge of −2 and −3 it has taken one B's site in r²SCAN, so the atom without a site is the host's.", "r²SCAN": 7.67, "HSE06": 7.63, "rev-vdW-DF2": 7.43}, {"member": "PbZrO3 (Pbam)", "note": "The host is probably unstable at 0 K.", "r²SCAN": 2.31, "HSE06": 2.4, "rev-vdW-DF2": 2.36}, {"member": "TeO2 (P4_12_12)", "r²SCAN": 2.01, "HSE06": 2.24, "rev-vdW-DF2": 2.06}, {"member": "Ga2O3 (R-3c)", "note": "It was also given starting structures that our other runs suggested, which other members may have lacked. At a charge of +5, +4 and +3 it has taken one Ga's site in r²SCAN, so the atom without a site is the host's.", "r²SCAN": 5.33, "HSE06": 5.45, "rev-vdW-DF2": 5.3}, {"member": "Ta2O5 (C2/c)", "r²SCAN": 1.6, "HSE06": 1.65, "rev-vdW-DF2": 1.7}, {"member": "InAl7N8 (Cm)", "r²SCAN": 5.94, "HSE06": 5.92, "rev-vdW-DF2": 6.04}, {"member": "La2O3 (Ia-3)", "note": "At a charge of −3 the larger supercell gave no usable energy for its lowest state.", "r²SCAN": 2.32, "HSE06": 2.41, "rev-vdW-DF2": 2.39}, {"member": "LiNbO3 (R3c)", "note": "At a charge of +5, +4, +3, +2, +1 and 0 it has taken one Li's site in r²SCAN, so the atom without a site is the host's.", "r²SCAN": 1.78, "rev-vdW-DF2": 1.9}, {"member": "ZrO2 (P2_1/c)", "r²SCAN": 3.88, "HSE06": 3.99, "rev-vdW-DF2": 3.8}, {"member": "HfZrO4 (Cmmm)", "r²SCAN": 3.6, "HSE06": 3.72, "rev-vdW-DF2": 3.54}, {"member": "GeO2 (P3_121)", "note": "It was also given starting structures that our other runs suggested, which other members may have lacked.", "r²SCAN": 0.86, "HSE06": 1.05, "rev-vdW-DF2": 0.85}, {"member": "La2O3 (P-3m1)", "r²SCAN": 3.27, "HSE06": 3.42, "rev-vdW-DF2": 3.3}, {"member": "HfZrO4 (P-1)", "r²SCAN": 4.12, "HSE06": 4.28, "rev-vdW-DF2": 4.05}, {"member": "Al7BN8 (Cm)", "note": "It was also given starting structures that our other runs suggested, which other members may have lacked. At a charge of +3, +2, +1, −1, −2 and −3 it has taken one B's site in r²SCAN, so the atom without a site is the host's.", "r²SCAN": 3.86, "HSE06": 3.75, "rev-vdW-DF2": 4.5}, {"member": "C (Fd-3m)", "note": "It was also given starting structures that our other runs suggested, which other members may have lacked. At a charge of +2, +1, 0, −1 and −2 it has taken one C's site in r²SCAN, so the atom without a site is the host's.", "r²SCAN": 21.77, "HSE06": 22.05, "rev-vdW-DF2": 21.21}, {"member": "LiTaO3 (R3c)", "note": "At a charge of +5, +4, +3, +2, +1 and 0 it has taken one Li's site in r²SCAN, so the atom without a site is the host's.", "r²SCAN": 2.1, "HSE06": 2.1, "rev-vdW-DF2": 2.23}, {"member": "LaAlO3 (R-3c)", "note": "At a charge of −1 it has taken one O's site in r²SCAN, so the atom without a site is the host's.", "r²SCAN": 8.11, "HSE06": 8.11, "rev-vdW-DF2": 8.04}, {"member": "ZrO2 (Pca2_1)", "r²SCAN": 5.43, "HSE06": 5.46, "rev-vdW-DF2": 5.36}, {"member": "Sc2O3 (Ia-3)", "r²SCAN": 4.47, "HSE06": 4.58, "rev-vdW-DF2": 4.45}, {"member": "Dy2O3 (Ia-3)", "r²SCAN": 3.17, "rev-vdW-DF2": 3.14}, {"member": "GaAl7N8 (Cm)", "r²SCAN": 7.65, "HSE06": 7.57, "rev-vdW-DF2": 7.64}, {"member": "HfZrO4 (P2_1)", "note": "At a charge of −3 it has taken one O's site in r²SCAN, so the atom without a site is the host's.", "r²SCAN": 5.69, "HSE06": 5.8, "rev-vdW-DF2": 5.67}, {"member": "HfO2 (P2_1/c)", "r²SCAN": 4.48, "HSE06": 4.62, "rev-vdW-DF2": 4.37}, {"member": "ZrO2 (P4_2/nmc)", "r²SCAN": 4.8, "HSE06": 4.78, "rev-vdW-DF2": 4.78}, {"member": "ScAl7N8 (Cm)", "r²SCAN": 5.84, "HSE06": 5.75, "rev-vdW-DF2": 5.91}, {"member": "Y2O3 (Ia-3)", "r²SCAN": 3.46, "HSE06": 3.55, "rev-vdW-DF2": 3.46}, {"member": "BN (P6_3/mmc)", "r²SCAN+rVV10": 3.85, "HSE06": 4.06, "rev-vdW-DF2": 3.84}, {"member": "AlN (P6_3mc)", "r²SCAN": 7.76, "HSE06": 7.67, "rev-vdW-DF2": 7.73}, {"member": "Si2CN4 (Aea2)", "r²SCAN": 2.42, "HSE06": 2.46, "rev-vdW-DF2": 2.47}, {"member": "HfO2 (Pca2_1)", "r²SCAN": 6.18, "HSE06": 6.31, "rev-vdW-DF2": 6.16}, {"member": "Si3N4 (P6_3/m)", "r²SCAN": 3.11, "HSE06": 3.16, "rev-vdW-DF2": 3.03}, {"member": "BN (F-43m)", "note": "It was also given starting structures that our other runs suggested, which other members may have lacked. At a charge of +4, +3 and +2 it has taken one N's site in r²SCAN, so the atom without a site is the host's. At a charge of +1 and −1 it has taken one B's site in r²SCAN, so the atom without a site is the host's.", "r²SCAN": 19.68, "HSE06": 19.72, "rev-vdW-DF2": 19.35}, {"member": "Y3Al5O12 (Ia-3d)", "r²SCAN": 5.74, "HSE06": 5.69, "rev-vdW-DF2": 5.78}, {"member": "ZrSiO4 (I4_1/amd)", "r²SCAN": 4.9, "HSE06": 4.97, "rev-vdW-DF2": 4.84}, {"member": "Si3N4 (P31c)", "r²SCAN": 2.58, "HSE06": 2.64, "rev-vdW-DF2": 2.52}, {"member": "YOF (R-3m)", "note": "It was also given starting structures that our other runs suggested, which other members may have lacked. At a charge of −1 it has taken one F's site in r²SCAN, so the atom without a site is the host's.", "r²SCAN": 4.05, "HSE06": 4.18, "rev-vdW-DF2": 4.19}, {"member": "Si2ON2 (Cmc2_1)", "r²SCAN": 2.51, "HSE06": 2.61, "rev-vdW-DF2": 2.51}, {"member": "MgO (Fm-3m)", "r²SCAN": 9.91, "HSE06": 9.91, "rev-vdW-DF2": 9.94}, {"member": "HfSiO4 (I4_1/amd)", "r²SCAN": 5.58, "HSE06": 5.69, "rev-vdW-DF2": 5.53}, {"member": "MgAl2O4 (Fd-3m)", "note": "It was also given starting structures that our other runs suggested, which other members may have lacked. At a charge of +4 it has taken one Al's site in r²SCAN, so the atom without a site is the host's. At a charge of +1 it has taken one Mg's site in r²SCAN, so the atom without a site is the host's.", "r²SCAN": 6.44, "HSE06": 6.49, "rev-vdW-DF2": 6.51}, {"member": "SiO2 (P3_221)", "note": "It was also given starting structures that our other runs suggested, which other members may have lacked.", "r²SCAN": 2.64, "HSE06": 2.76, "rev-vdW-DF2": 2.65}, {"member": "Al2O3 (R-3c)", "note": "It was also given starting structures that our other runs suggested, which other members may have lacked. At a charge of +4, +3, +2 and +1 it has taken one Al's site in r²SCAN, so the atom without a site is the host's.", "r²SCAN": 9.25, "HSE06": 9.15, "rev-vdW-DF2": 9.48}, {"member": "CaF2 (Fm-3m)", "note": "It was also given starting structures that our other runs suggested, which other members may have lacked.", "r²SCAN": 3.08, "HSE06": 3.3, "rev-vdW-DF2": 3.37}, {"member": "MgF2 (P4_2/mnm)", "r²SCAN": 4.05, "HSE06": 4.18, "rev-vdW-DF2": 4.38}, {"member": "BeO (P6_3mc)", "note": "At a charge of +1, 0, −1, −3 and −4 it has taken one Be's site in r²SCAN, so the atom without a site is the host's.", "r²SCAN": 11.04, "HSE06": 10.93, "rev-vdW-DF2": 11.05}, {"member": "AlF3 (R-3c)", "r²SCAN": 2.42, "HSE06": 2.66, "rev-vdW-DF2": 2.76}], "agreement": {"margin": 0.1, "all methods": {"on_each_member's_sign": {"agree": 136, "disagree": 0, "too_close_to_tell": 3}, "on_each_pair's_order": {"agree": 8656, "disagree": 38, "too_close_to_tell": 459}}, "HSE06 against rev-vdW-DF2": {"on_each_member's_sign": {"agree": 129, "disagree": 0, "too_close_to_tell": 2}, "on_each_pair's_order": {"agree": 8118, "disagree": 21, "too_close_to_tell": 376}, "mean_difference": 0.00824, "mean_absolute_difference_as_percent_of_the_mean_size": 3.4, "mean_absolute_difference_in_changes_between_members_as_percent_of_their_mean_size": 5.5}, "r²SCAN against rev-vdW-DF2": {"on_each_member's_sign": {"agree": 95, "disagree": 0, "too_close_to_tell": 1}, "on_each_pair's_order": {"agree": 4318, "disagree": 13, "too_close_to_tell": 229}, "mean_difference": -0.00427, "mean_absolute_difference_as_percent_of_the_mean_size": 2.3, "mean_absolute_difference_in_changes_between_members_as_percent_of_their_mean_size": 4.7}, "r²SCAN+rVV10 against rev-vdW-DF2": {"on_each_member's_sign": {"agree": 42, "disagree": 0, "too_close_to_tell": 1}, "on_each_pair's_order": {"agree": 785, "disagree": 0, "too_close_to_tell": 118}, "mean_difference": -0.0335, "mean_absolute_difference_as_percent_of_the_mean_size": 4.8, "mean_absolute_difference_in_changes_between_members_as_percent_of_their_mean_size": 9.2}}}]}